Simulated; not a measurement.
{"material": "amorphous SiO₂/largely crystalline HfO₂ with an oxide layer of 75% Pb and 25% Cs", "family": "dipole layers between amorphous silica and largely crystalline hafnia", "design": {"dopant": "Cs", "codopant": "Pb", "share": 75}, "added_cations_1e14_per_cm2": {"Cs": 1.81, "Pb": 5.44}, "method": "Learned potentials made this structure. NEP89 quenched the two films, and PET-MAD relaxed them, and then, with every mass set to 25 u, melted the middle of the stack at 5000 K, held it at 3200 K for 4.5 ps, cooled it to 1400 K in 9 ps and then to 100 K, and relaxed it. r²SCAN at 500 eV (PAW, Γ point, dipole correction) then relaxed it for up to 12 steps, towards 0.12 eV/Å. Atoms tagged 0 stayed where the potentials put them, and those tagged 2 moved as one body. The undoped stacks' and crystalline oxides' values were calculated beforehand in the DFT code, with the same PAW files. A threshold shift is the vacuum step of a blank, which is the same stack with a layer of HfO₂, less this stack's.", "check_against_measurements": "This method missed its check: for six elements, differences between mean shifts were 0.32 V off, where 0.25 was allowed and predicting no change gives 0.44. That supports a large change's direction, and not its size. The other quantities are unchecked. No measured shift was compared for Cs. No measured shift was compared for Pb.", "limits": "There is no silicon channel, gate metal or fixed charge, and the layer was put at the interface by hand. The potentials have no explicit long-range electrostatics. PET-MAD's energies favour large dipoles more than r²SCAN's do, so it probably exaggerates differences between layers. The slab's free faces can set its gap. The melt's height is fixed by an assumed volume for each oxide, which the added thickness mostly repeats.", "note": "This is one small glass. Its step scatters from glass to glass by 0.6 to 1.2 V, depending on the layer, so only the mean of many is a prediction. A state's shares are as the DFT code divides it among the atoms, and another division would give other shares.", "zero_of_the_shifts": "The blank only adds HfO₂ to HfO₂, which should shift nothing, yet its vacuum step lies 0.26 ± 0.05 V from that of the stack with no layer, for an unknown cause. So the zero of these shifts is unsure by about that much, and those from the blank were mostly more negative than the measured ones.", "threshold_shift_of_all_cells_V": {"mean": -1.32, "standard_error": 0.08, "cells": 127, "mean_from_the_stack_with_no_layer": -1.052}, "r2SCAN": {"vacuum_step_hafnia_less_silica_eV": 1.448, "slab_gap_eV": 2.632, "highest_filled_state_shares": {"Si": 0.0, "O": 0.95, "Hf": 0.05, "Pb": 0.0, "Cs": 0.0}, "lowest_empty_state_shares": {"Si": 0.32, "O": 0.65, "Hf": 0.0, "Pb": 0.02, "Cs": 0.01}, "threshold_shift_V": -3.423, "largest_force_left_eV_per_angstrom": 0.11, "dopants": {"Cs": {"effective_coordination_number": 8.26, "oxygen_bond_angstrom": 3.064, "share_of_its_oxygens_on_Si": 0.89, "share_of_its_oxygens_on_Hf": 0.17}, "Pb": {"effective_coordination_number": 3.4, "oxygen_bond_angstrom": 2.342, "share_of_its_oxygens_on_Si": 0.25, "share_of_its_oxygens_on_Hf": 0.85}}, "Si_O_Si_bridges": 46, "oxygens_on_one_Si": 5, "O_O_bonds": 0}, "structure_from_the_learned_potentials": {"cell_angstrom": [10.5, 10.5, 30.0], "elements": "Si Si O O O Si O Si Si O O Si O O Si O O O O O O Si O O Si Si Si Si O O O Si O O O O Si O Si O O O O O Si O O O Si O O Si O Si O O Si O O O Si O Si O O O O O Si O Si O O O O Hf O Hf O Hf O O Hf O Hf Hf O O Hf O O O Hf O Hf O Hf O O O Hf O Hf O Hf Hf O Hf O O O O O O O O O O O O Hf O O O O Hf Hf O O Hf O O O Hf Hf Hf O Hf O O Hf O O O Pb O O O Cs Cs Pb O Pb O Pb O Pb O Pb", "tags": "011011000100011110110110101111011001110111111100100100111010000011000100212111112222122221121212211111221112212111212121221212121222212221112211111111111111111", "positions_angstrom": [[5.265, 9.789, 6.309], [7.617, 5.738, 9.384], [0.809, 2.769, 13.964], [4.364, 3.748, 6.714], [8.652, 5.134, 10.505], [1.311, 2.643, 12.404], [2.082, 4.79, 7.364], [4.171, 7.804, 8.322], [0.012, 1.104, 7.036], [2.962, 9.151, 11.963], [4.382, 6.175, 8.042], [0.307, 8.926, 6.044], [2.952, 1.602, 7.519], [8.436, 1.816, 12.408], [6.894, 7.42, 11.838], [2.369, 1.159, 12.601], [4.839, 4.839, 12.974], [5.263, 8.869, 7.686], [9.105, 2.552, 9.96], [2.101, 1.565, 16.041], [6.665, 4.502, 8.835], [3.862, 7.904, 11.464], [1.815, 2.931, 9.256], [0.81, 10.486, 6.148], [9.469, 9.095, 11.092], [8.231, 9.89, 6.281], [0.967, 2.704, 15.642], [6.251, 5.101, 13.763], [2.617, 3.714, 12.185], [9.526, 8.113, 9.826], [0.596, 0.721, 8.534], [6.948, 2.483, 12.501], [10.09, 2.324, 16.435], [3.448, 6.298, 5.673], [4.139, 8.991, 5.383], [7.057, 6.324, 12.996], [1.898, 10.408, 11.588], [5.871, 1.444, 12.99], [2.056, 1.378, 8.852], [3.261, 6.396, 11.698], [8.229, 8.411, 11.99], [0.416, 1.421, 11.515], [6.803, 6.829, 10.31], [6.535, 2.93, 10.965], [9.795, 3.999, 10.275], [0.472, 9.398, 11.68], [1.498, 8.148, 5.253], [10.365, 4.466, 8.841], [9.331, 1.462, 11.122], [6.758, 9.815, 5.623], [2.825, 8.132, 7.464], [5.706, 3.557, 9.746], [8.307, 6.558, 8.134], [2.994, 7.885, 5.856], [4.038, 8.105, 9.866], [2.522, 0.416, 10.092], [3.735, 4.81, 11.789], [8.932, 0.849, 6.673], [1.326, 4.248, 16.099], [9.318, 9.075, 5.355], [3.603, 5.219, 6.934], [0.397, 2.699, 6.926], [4.455, 2.186, 7.32], [5.073, 0.924, 6.484], [4.434, 4.357, 10.373], [0.244, 3.836, 11.57], [5.297, 2.321, 8.72], [10.45, 8.149, 7.463], [1.056, 3.74, 8.034], [5.396, 8.071, 12.064], [9.045, 8.014, 8.292], [8.076, 9.159, 7.714], [2.132, 5.691, 24.687], [2.065, 9.757, 21.05], [9.127, 5.69, 24.684], [9.3, 8.561, 19.45], [6.05, 6.799, 19.946], [4.098, 5.72, 20.481], [3.737, 7.592, 19.811], [3.627, 0.303, 17.006], [9.12, 2.881, 24.743], [2.126, 0.44, 24.693], [0.378, 1.732, 24.321], [0.382, 0.478, 22.737], [9.045, 3.1, 17.996], [9.134, 9.57, 23.224], [9.132, 0.442, 24.695], [0.378, 3.205, 22.935], [3.879, 6.98, 24.319], [4.832, 0.406, 15.451], [8.839, 6.79, 20.244], [5.629, 8.13, 24.746], [7.416, 5.435, 20.63], [5.625, 0.44, 24.68], [2.093, 8.553, 19.13], [7.387, 0.473, 22.737], [2.13, 4.318, 23.216], [9.153, 4.437, 21.156], [2.174, 4.911, 20.865], [2.119, 1.812, 20.43], [5.698, 2.986, 18.802], [5.271, 1.923, 20.315], [9.125, 4.316, 23.217], [7.365, 5.727, 22.737], [0.225, 5.647, 20.581], [3.787, 0.687, 20.716], [9.378, 9.786, 21.048], [5.622, 4.32, 23.22], [2.132, 2.882, 24.744], [0.026, 4.72, 18.773], [2.129, 8.132, 24.745], [2.312, 9.149, 16.98], [2.011, 6.663, 17.964], [5.371, 9.72, 21.047], [7.384, 8.451, 22.934], [7.396, 4.342, 18.872], [5.625, 5.688, 24.698], [7.488, 9.082, 18.831], [3.867, 0.471, 22.732], [9.893, 1.996, 19.406], [5.63, 9.562, 23.216], [5.622, 2.88, 24.744], [4.32, 4.56, 18.865], [3.88, 8.447, 22.926], [5.236, 9.356, 17.428], [3.874, 1.731, 24.313], [0.316, 5.883, 17.026], [3.876, 3.195, 22.918], [5.635, 4.517, 21.133], [7.379, 6.98, 24.321], [0.382, 8.451, 22.924], [0.384, 5.728, 22.732], [7.372, 3.2, 22.925], [0.373, 0.639, 20.531], [0.382, 6.984, 24.315], [2.131, 9.568, 23.218], [3.884, 5.724, 22.735], [5.562, 8.717, 19.387], [0.97, 7.119, 15.464], [3.574, 10.134, 19.017], [7.375, 1.734, 24.315], [9.134, 8.13, 24.747], [9.749, 7.636, 17.542], [7.265, 2.047, 17.72], [7.26, 6.134, 17.088], [9.018, 4.91, 16.643], [4.313, 2.054, 17.714], [8.87, 0.014, 10.585], [9.958, 5.733, 13.502], [5.893, 10.481, 10.312], [3.135, 7.145, 16.11], [0.693, 7.518, 20.122], [6.93, 0.009, 16.54], [7.159, 3.791, 13.431], [2.239, 3.361, 18.676], [0.408, 9.869, 18.878], [4.138, 2.113, 14.255], [6.07, 5.366, 15.301], [0.202, 9.183, 16.146]]}, "structure_after_r2SCAN": {"cell_angstrom": [10.5, 10.5, 30.0], "elements": "Si Si O O O Si O Si Si O O Si O O Si O O O O O O Si O O Si Si Si Si O O O Si O O O O Si O Si O O O O O Si O O O Si O O Si O Si O O Si O O O Si O Si O O O O O Si O Si O O O O Hf O Hf O Hf O O Hf O Hf Hf O O Hf O O O Hf O Hf O Hf O O O Hf O Hf O Hf Hf O Hf O O O O O O O O O O O O Hf O O O O Hf Hf O O Hf O O O Hf Hf Hf O Hf O O Hf O O O Pb O O O Cs Cs Pb O Pb O Pb O Pb O Pb", "tags": "011011000100011110110110101111011001110111111100100100111010000011000100212111112222122221121212211111221112212111212121221212121222212221112211111111111111111", "positions_angstrom": [[5.265, 9.789, 6.309], [7.605, 5.744, 9.384], [0.732, 2.764, 13.903], [4.364, 3.748, 6.714], [8.644, 5.142, 10.492], [1.291, 2.622, 12.379], [2.082, 4.79, 7.364], [4.171, 7.804, 8.322], [0.012, 1.104, 7.036], [2.913, 9.126, 11.938], [4.382, 6.175, 8.042], [0.307, 8.926, 6.044], [2.952, 1.602, 7.519], [8.428, 1.857, 12.382], [6.856, 7.414, 11.836], [2.324, 1.141, 12.587], [4.835, 4.831, 12.889], [5.263, 8.869, 7.686], [9.085, 2.552, 9.92], [2.035, 1.584, 15.94], [6.665, 4.502, 8.835], [3.82, 7.881, 11.454], [1.822, 2.932, 9.239], [0.81, 10.486, 6.148], [9.425, 9.105, 11.093], [8.231, 9.89, 6.281], [0.888, 2.709, 15.584], [6.197, 5.104, 13.754], [2.599, 3.682, 12.131], [9.5, 8.125, 9.824], [0.596, 0.721, 8.534], [6.932, 2.504, 12.516], [10.006, 2.324, 16.353], [3.448, 6.298, 5.673], [4.139, 8.991, 5.383], [7.024, 6.32, 12.986], [1.86, 10.402, 11.577], [5.854, 1.462, 12.978], [2.056, 1.378, 8.852], [3.218, 6.373, 11.645], [8.174, 8.423, 11.972], [0.398, 1.414, 11.456], [6.781, 6.831, 10.299], [6.526, 2.96, 10.972], [9.772, 3.995, 10.262], [0.431, 9.407, 11.662], [1.498, 8.148, 5.253], [10.365, 4.466, 8.841], [9.307, 1.472, 11.098], [6.758, 9.815, 5.623], [2.825, 8.132, 7.464], [5.702, 3.56, 9.746], [8.307, 6.558, 8.134], [2.994, 7.885, 5.856], [4.019, 8.111, 9.856], [2.518, 0.408, 10.079], [3.704, 4.788, 11.747], [8.932, 0.849, 6.673], [1.223, 4.266, 16.002], [9.318, 9.075, 5.355], [3.603, 5.219, 6.934], [0.397, 2.699, 6.926], [4.455, 2.186, 7.32], [5.073, 0.924, 6.484], [4.398, 4.343, 10.318], [0.231, 3.82, 11.532], [5.297, 2.321, 8.72], [10.45, 8.149, 7.463], [1.056, 3.74, 8.034], [5.353, 8.051, 12.05], [9.045, 8.014, 8.292], [8.076, 9.159, 7.714], [2.022, 5.694, 24.584], [1.96, 9.756, 20.928], [9.018, 5.694, 24.58], [9.189, 8.578, 19.359], [5.942, 6.803, 19.838], [3.999, 5.721, 20.385], [3.624, 7.589, 19.707], [3.558, 0.276, 16.919], [9.011, 2.884, 24.64], [2.017, 0.443, 24.59], [0.269, 1.735, 24.218], [0.273, 0.482, 22.634], [8.948, 3.11, 17.915], [9.024, 9.573, 23.12], [9.023, 0.445, 24.592], [0.268, 3.208, 22.832], [3.77, 6.984, 24.216], [4.721, 0.336, 15.327], [8.728, 6.801, 20.132], [5.519, 8.134, 24.643], [7.31, 5.443, 20.548], [5.515, 0.443, 24.576], [1.985, 8.567, 19.044], [7.278, 0.476, 22.634], [2.021, 4.321, 23.113], [9.04, 4.447, 21.046], [2.068, 4.914, 20.733], [2.019, 1.804, 20.331], [5.594, 3.003, 18.694], [5.143, 1.922, 20.18], [9.015, 4.319, 23.114], [7.256, 5.73, 22.634], [0.108, 5.66, 20.493], [3.689, 0.679, 20.629], [9.264, 9.788, 20.937], [5.513, 4.324, 23.117], [2.022, 2.886, 24.641], [-0.069, 4.728, 18.673], [2.02, 8.136, 24.642], [2.189, 9.17, 16.887], [1.91, 6.681, 17.857], [5.262, 9.712, 20.938], [7.274, 8.454, 22.831], [7.296, 4.364, 18.763], [5.515, 5.692, 24.595], [7.374, 9.103, 18.701], [3.758, 0.474, 22.629], [9.804, 2.014, 19.314], [5.52, 9.565, 23.113], [5.512, 2.884, 24.641], [4.212, 4.567, 18.762], [3.771, 8.45, 22.823], [5.125, 9.311, 17.314], [3.765, 1.734, 24.21], [0.217, 5.9, 16.941], [3.767, 3.198, 22.816], [5.533, 4.51, 21.018], [7.269, 6.983, 24.218], [0.273, 8.454, 22.821], [0.274, 5.731, 22.629], [7.262, 3.204, 22.822], [0.271, 0.641, 20.442], [0.273, 6.988, 24.212], [2.021, 9.572, 23.115], [3.774, 5.727, 22.632], [5.429, 8.704, 19.291], [0.868, 7.125, 15.352], [3.503, 10.124, 18.915], [7.265, 1.737, 24.212], [9.025, 8.134, 24.644], [9.617, 7.637, 17.425], [7.188, 2.039, 17.652], [7.187, 6.176, 17.074], [8.926, 4.933, 16.543], [4.268, 2.047, 17.551], [8.831, 0.021, 10.574], [9.847, 5.563, 13.564], [5.789, 10.522, 10.435], [3.039, 7.164, 16.012], [0.577, 7.522, 19.998], [6.91, -0.056, 16.575], [7.141, 3.807, 13.452], [2.128, 3.374, 18.628], [0.293, 9.876, 18.771], [4.131, 2.137, 14.333], [5.938, 5.388, 15.27], [0.09, 9.19, 16.047]]}, "run_times": ["melt and quench of 2 cells with the learned potential PET-MAD, 64 runs (159 atoms): 3,173 to 6,071 s each on 4 vCPUs (AMD EPYC).", "r²SCAN relaxation, 127 runs (159 atoms): 117 to 1,198 s each on 16 vCPUs (AMD EPYC, Intel Xeon).", "HSE06 single point, 4 runs (159 atoms): 474 to 796 s each on 16 vCPUs (AMD EPYC, Intel Xeon)."]}